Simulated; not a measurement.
{"material": "amorphous SiO₂/largely crystalline HfO₂ with an oxide layer of 50% Ga and 50% Yb", "family": "dipole layers between amorphous silica and largely crystalline hafnia", "design": {"dopant": "Ga", "codopant": "Yb", "share": 50}, "added_cations_1e14_per_cm2": {"Ga": 3.63, "Yb": 3.63}, "method": "Learned potentials made this structure. NEP89 quenched the two films, and PET-MAD relaxed them, and then, with every mass set to 25 u, melted the middle of the stack at 5000 K, held it at 3200 K for 4.5 ps, cooled it to 1400 K in 9 ps and then to 100 K, and relaxed it. r²SCAN in VASP at 420 eV (PAW, Γ point, dipole correction) then relaxed it for up to 12 steps, towards 0.12 eV/Å. Atoms tagged 0 stayed where the potentials put them, and those tagged 2 moved as one body. A threshold shift is the vacuum step of a blank, which is the same stack with a layer of HfO₂, less this stack's. The learned potential is poor for open 4f shells, so it melted Lu in place of Yb, and only the DFT relaxation tells the two apart. There Yb is trivalent, with its 4f electrons held in the core, so their levels are left out of the gap. Our DFT code has no PAW file of Eu, Gd or Yb with 4f in the core, so VASP calculated these cells. The undoped ones are our DFT code's.", "check_against_measurements": "This method missed its check: for six elements, differences between mean shifts were 0.32 V off, where 0.25 was allowed and predicting no change gives 0.44. That supports a large change's direction, and not its size. The other quantities are unchecked. No measured shift was compared for Ga. No measured shift was compared for Yb.", "limits": "There is no silicon channel, gate metal or fixed charge, and the layer was put at the interface by hand. The potentials have no explicit long-range electrostatics. PET-MAD's energies favour large dipoles more than r²SCAN's do, so it probably exaggerates differences between layers. The slab's free faces can set its gap. The melt's height is fixed by an assumed volume for each oxide, which the added thickness mostly repeats.", "note": "This is one small glass. Its step scatters from glass to glass by 0.6 to 1.2 V, depending on the layer, so only the mean of many is a prediction. A state's shares are of its weight inside VASP's PAW spheres, and another division would give other shares.", "zero_of_the_shifts": "The blank only adds HfO₂ to HfO₂, which should shift nothing, yet its vacuum step lies 0.26 ± 0.05 V from that of the stack with no layer, for an unknown cause. So the zero of these shifts is unsure by about that much, and those from the blank were mostly more negative than the measured ones.", "threshold_shift_of_all_cells_V": {"mean": 0.029, "standard_error": 0.077, "cells": 128, "mean_from_the_stack_with_no_layer": 0.294}, "r2SCAN": {"vacuum_step_hafnia_less_silica_eV": -1.733, "slab_gap_eV": 4.189, "highest_filled_state_shares": {"O": 0.83, "Si": 0.0, "Hf": 0.03, "Yb": 0.13, "Ga": 0.0}, "lowest_empty_state_shares": {"O": 0.27, "Si": 0.01, "Hf": 0.5, "Yb": 0.03, "Ga": 0.2}, "threshold_shift_V": 0.735, "largest_force_left_eV_per_angstrom": 0.147, "dopants": {"Ga": {"effective_coordination_number": 4.47, "oxygen_bond_angstrom": 1.918, "share_of_its_oxygens_on_Si": 0.44, "share_of_its_oxygens_on_Hf": 0.72}, "Yb": {"effective_coordination_number": 5.18, "oxygen_bond_angstrom": 2.205, "share_of_its_oxygens_on_Si": 0.47, "share_of_its_oxygens_on_Hf": 0.63}}, "Si_O_Si_bridges": 40, "oxygens_on_one_Si": 16, "O_O_bonds": 0}, "structure_from_the_learned_potentials": {"cell_angstrom": [10.5, 10.5, 29.0], "elements": "O O Si Si Si Si O Si O O O Si O O O O O O O O Si Si Si Si O O O O O O O Si O O O O O O Si O Si O O O Si Si Si Si O O Si Si Si O O O Si O O O O O O Si Si Si O O O O O O Hf O O O Hf O Hf O O Hf Hf O Hf O O O O Hf O Hf Hf O O O O O O O O O O O O O O O O Hf O O Hf Hf O Hf O O O O Hf Hf Hf O Hf Hf Hf Hf O O O O O O Hf O O O O Hf Hf O O Hf O Yb O Yb O O Yb Ga O Yb Ga O O O O O Ga O Ga O", "tags": "01000011111001110101001001000010001001101101101111101111101100010011000011211122222122212221112211222121211111121222211212121221121122211211212111111111111111111111", "positions_angstrom": [[1.488, 1.186, 7.092], [3.49, 1.375, 10.057], [5.208, 3.607, 6.436], [2.001, 6.512, 8.657], [0.108, 1.765, 7.787], [2.524, 10.424, 6.866], [9.505, 2.349, 11.273], [7.986, 3.033, 16.125], [2.122, 2.855, 11.772], [0.742, 0.536, 11.962], [2.313, 5.094, 13.113], [10.142, 4.735, 8.087], [2.964, 9.984, 8.385], [9.687, 10.05, 10.27], [4.813, 9.639, 10.345], [7.818, 1.564, 13.437], [0.076, 7.246, 5.293], [8.581, 9.571, 13.282], [6.92, 10.474, 6.305], [4.744, 2.698, 11.872], [5.449, 0.636, 6.639], [6.545, 5.991, 6.578], [5.326, 4.143, 11.43], [3.738, 6.014, 6.301], [5.057, 3.62, 8.053], [4.487, 5.014, 10.269], [7.717, 6.801, 5.822], [5.443, 2.107, 5.959], [2.614, 6.814, 5.469], [1.752, 9.341, 5.934], [2.239, 7.071, 10.131], [5.653, 4.68, 9.116], [9.348, 0.839, 7.277], [1.266, 7.563, 7.661], [7.211, 8.511, 10.792], [9.539, 5.99, 7.266], [3.376, 6.123, 7.886], [1.878, 8.926, 13.227], [9.395, 3.995, 10.975], [9.103, 8.836, 6.408], [1.765, 0.041, 13.139], [0.409, 1.632, 9.365], [10.342, 3.314, 7.306], [8.051, 4.113, 14.888], [1.28, 3.977, 12.579], [9.23, 7.217, 6.222], [3.389, 1.876, 11.592], [7.526, 0.199, 12.652], [6.562, 3.969, 10.314], [9.19, 4.394, 9.417], [10.325, 0.991, 10.735], [4.172, 0.146, 9.264], [5.732, 8.912, 11.482], [8.407, 4.393, 12.25], [7.638, 7.594, 14.866], [10.26, 8.034, 14.855], [8.839, 8.754, 14.686], [7.96, 9.428, 8.502], [0.302, 4.648, 11.471], [7.589, 0.469, 11.019], [6.523, 4.466, 6.01], [3.907, 4.44, 5.873], [3.986, 0.092, 6.119], [8.103, 9.7, 10.093], [1.427, 7.761, 6.044], [8.323, 10.082, 7.075], [5.462, 4.93, 12.808], [3.307, 7.128, 14.276], [5.176, 6.732, 6.111], [1.083, 5.178, 8.697], [6.45, 5.825, 8.229], [5.37, 0.556, 8.258], [7.483, 7.03, 19.607], [6.877, 5.972, 17.847], [7.496, 4.259, 21.885], [2.221, 5.684, 19.905], [3.991, 1.702, 19.63], [9.282, 2.901, 19.841], [7.497, 8.04, 23.264], [0.501, 6.793, 21.682], [3.996, 4.264, 21.894], [5.747, 5.375, 22.168], [3.995, 8.043, 23.27], [2.468, 8.182, 19.525], [5.747, 0.131, 22.177], [0.497, 4.264, 21.894], [9.246, 1.494, 23.657], [2.332, 3.439, 16.123], [2.246, 1.499, 23.664], [3.996, 2.795, 23.288], [5.747, 1.496, 23.654], [0.58, 1.845, 19.489], [5.718, 9.585, 18.494], [2.532, 9.286, 16.285], [2.247, 9.191, 23.701], [2.246, 3.943, 23.707], [6.7, 2.076, 15.941], [0.314, 3.294, 13.776], [9.243, 3.939, 23.706], [0.499, 9.518, 21.884], [3.989, 1.546, 21.701], [5.812, 0.479, 20.098], [2.245, 6.748, 23.648], [4.032, 0.279, 18.215], [7.495, 1.541, 21.699], [9.238, 8.099, 19.781], [8.984, 5.566, 20.006], [5.767, 5.595, 20.091], [9.364, 2.211, 15.827], [2.026, 4.639, 17.846], [7.377, 0.486, 18.072], [3.984, 6.794, 21.684], [6.186, 7.402, 16.462], [0.498, 8.041, 23.269], [5.749, 9.187, 23.696], [2.247, 0.137, 22.182], [7.497, 9.514, 21.878], [0.523, 8.507, 17.984], [5.852, 9.513, 16.311], [3.995, 9.518, 21.884], [0.548, 7.14, 19.534], [0.496, 2.794, 23.289], [4.041, 6.828, 19.506], [9.248, 6.744, 23.636], [7.577, 1.801, 19.601], [9.246, 5.375, 22.168], [2.246, 5.381, 22.173], [2.198, 9.685, 18.146], [5.743, 2.859, 19.175], [5.75, 3.941, 23.707], [8.666, 9.862, 15.906], [2.472, 2.929, 19.235], [5.745, 6.747, 23.635], [0.498, 1.546, 21.702], [7.496, 2.792, 23.285], [2.167, 0.471, 20.019], [7.97, 3.59, 17.676], [9.245, 9.184, 23.694], [0.378, 3.234, 17.876], [1.766, 7.87, 15.244], [9.248, 0.131, 22.177], [5.722, 8.185, 19.971], [7.495, 6.787, 21.68], [0.849, 2.073, 15.948], [9.329, 0.443, 19.914], [2.954, 7.179, 12.098], [0.787, 0.726, 17.707], [3.557, 5.193, 14.937], [4.632, 7.845, 17.766], [3.207, 0.653, 12.639], [9.223, 9.592, 18.185], [5.808, 4.572, 18.491], [1.319, 0.743, 14.553], [7.097, 5.69, 13.792], [9.449, 4.363, 18.634], [4.98, 7.63, 12.007], [2.146, 6.116, 16.352], [4.07, 5.134, 18.102], [7.418, 8.362, 17.982], [5.61, 5.838, 15.366], [7.08, 0.331, 16.123], [6.072, 9.957, 12.734], [8.951, 3.008, 13.497], [0.24, 5.698, 18.162]]}, "structure_after_r2SCAN": {"cell_angstrom": [10.5, 10.5, 29.0], "elements": "O O Si Si Si Si O Si O O O Si O O O O O O O O Si Si Si Si O O O O O O O Si O O O O O O Si O Si O O O Si Si Si Si O O Si Si Si O O O Si O O O O O O Si Si Si O O O O O O Hf O O O Hf O Hf O O Hf Hf O Hf O O O O Hf O Hf Hf O O O O O O O O O O O O O O O O Hf O O Hf Hf O Hf O O O O Hf Hf Hf O Hf Hf Hf Hf O O O O O O Hf O O O O Hf Hf O O Hf O Yb O Yb O O Yb Ga O Yb Ga O O O O O Ga O Ga O", "tags": "01000011111001110101001001000010001001101101101111101111101100010011000011211122222122212221112211222121211111121222211212121221121122211211212111111111111111111111", "positions_angstrom": [[1.488, 1.186, 7.092], [3.487, 1.357, 10.08], [5.208, 3.607, 6.436], [2.001, 6.512, 8.657], [0.108, 1.765, 7.787], [2.524, 10.424, 6.866], [9.467, 2.423, 11.286], [7.836, 3.562, 15.826], [2.316, 3.045, 11.818], [0.89, 0.736, 11.83], [2.307, 5.393, 12.955], [10.142, 4.735, 8.087], [2.964, 9.984, 8.385], [9.669, 10.178, 10.296], [4.759, 9.556, 10.346], [7.63, 1.802, 13.339], [0.076, 7.246, 5.293], [8.671, 9.957, 12.918], [6.92, 10.474, 6.305], [4.907, 2.632, 11.781], [5.449, 0.636, 6.639], [6.545, 5.991, 6.578], [5.328, 4.14, 11.412], [3.738, 6.014, 6.301], [5.057, 3.62, 8.053], [4.468, 4.995, 10.254], [7.717, 6.801, 5.822], [5.443, 2.107, 5.959], [2.614, 6.814, 5.469], [1.752, 9.341, 5.934], [2.259, 7.113, 10.107], [5.653, 4.68, 9.116], [9.348, 0.839, 7.277], [1.266, 7.563, 7.661], [7.296, 8.613, 10.811], [9.539, 5.99, 7.266], [3.376, 6.123, 7.886], [1.873, 9.128, 13.073], [9.399, 4.063, 10.901], [9.103, 8.836, 6.408], [1.799, 0.245, 13.083], [0.402, 1.742, 9.358], [10.342, 3.314, 7.306], [7.964, 4.656, 14.635], [1.362, 4.189, 12.449], [9.23, 7.217, 6.222], [3.471, 1.94, 11.591], [7.455, 0.479, 12.434], [6.592, 4.033, 10.317], [9.141, 4.413, 9.356], [10.335, 1.109, 10.72], [4.172, 0.146, 9.264], [5.811, 8.974, 11.464], [8.422, 4.585, 12.112], [7.648, 8.032, 14.463], [10.26, 8.409, 14.584], [8.873, 9.154, 14.338], [7.96, 9.428, 8.502], [0.353, 4.674, 11.289], [7.462, 0.653, 10.787], [6.523, 4.466, 6.01], [3.907, 4.44, 5.873], [3.986, 0.092, 6.119], [8.11, 9.814, 10.053], [1.427, 7.761, 6.044], [8.323, 10.082, 7.075], [5.354, 4.924, 12.798], [3.343, 7.416, 14.117], [5.176, 6.732, 6.111], [1.083, 5.178, 8.697], [6.45, 5.825, 8.229], [5.37, 0.556, 8.258], [7.478, 7.563, 19.12], [6.91, 6.485, 17.396], [7.477, 4.788, 21.376], [2.254, 6.186, 19.418], [3.984, 2.204, 19.139], [9.279, 3.388, 19.443], [7.478, 8.568, 22.755], [0.483, 7.322, 21.173], [3.978, 4.793, 21.385], [5.728, 5.904, 21.659], [3.976, 8.571, 22.761], [2.47, 8.681, 19.033], [5.728, 0.66, 21.668], [0.478, 4.792, 21.385], [9.227, 2.022, 23.148], [2.348, 3.778, 15.806], [2.227, 2.027, 23.155], [3.977, 3.323, 22.779], [5.728, 2.025, 23.145], [0.529, 2.296, 19.052], [5.722, 10.121, 17.983], [2.629, 9.652, 15.9], [2.228, 9.72, 23.192], [2.228, 4.472, 23.198], [6.522, 2.649, 15.668], [0.342, 3.573, 13.65], [9.224, 4.468, 23.197], [0.48, 10.046, 21.375], [3.97, 2.074, 21.192], [5.8, 0.995, 19.598], [2.226, 7.277, 23.138], [4.007, 0.767, 17.754], [7.476, 2.07, 21.19], [9.264, 8.591, 19.262], [8.909, 6.072, 19.559], [5.733, 6.12, 19.598], [9.192, 2.673, 15.442], [1.995, 5.05, 17.507], [7.394, 1.011, 17.588], [3.966, 7.322, 21.175], [6.211, 7.926, 16.014], [0.48, 8.57, 22.76], [5.73, 9.716, 23.187], [2.228, 0.666, 21.673], [7.478, 10.042, 21.369], [0.544, 8.956, 17.455], [5.877, 10.04, 15.843], [3.976, 10.047, 21.375], [0.564, 7.659, 19.04], [0.478, 3.323, 22.78], [4.057, 7.357, 18.998], [9.229, 7.272, 23.127], [7.549, 2.322, 19.105], [9.228, 5.903, 21.659], [2.227, 5.91, 21.664], [2.182, 10.193, 17.683], [5.693, 3.366, 18.737], [5.731, 4.469, 23.198], [8.653, 10.33, 15.482], [2.415, 3.394, 18.825], [5.726, 7.275, 23.126], [0.479, 2.074, 21.192], [7.478, 3.321, 22.776], [2.15, 0.955, 19.553], [7.889, 4.046, 17.394], [9.226, 9.713, 23.185], [0.305, 3.684, 17.422], [1.754, 8.193, 15.023], [9.229, 0.66, 21.668], [5.713, 8.712, 19.478], [7.476, 7.316, 21.171], [0.788, 2.557, 15.569], [9.312, 0.943, 19.436], [3.062, 7.378, 12.007], [0.715, 1.164, 17.292], [3.634, 5.495, 14.777], [4.665, 8.341, 17.298], [3.292, 0.788, 12.702], [9.235, 10.102, 17.684], [5.812, 5.076, 18.014], [1.245, 1.016, 14.408], [6.934, 6.15, 13.368], [9.424, 4.848, 18.254], [5.254, 7.607, 12.071], [2.074, 6.459, 16.056], [4.073, 5.582, 17.555], [7.414, 8.884, 17.525], [5.636, 6.318, 15.026], [7.072, 0.898, 15.557], [6.075, 10.12, 12.627], [8.87, 3.279, 13.446], [0.226, 6.136, 17.807]]}, "run_times": ["melt and quench of 2 cells with the learned potential PET-MAD, 64 runs (164 atoms): 2,583 to 5,877 s each on 4 vCPUs (AMD EPYC, Intel Xeon).", "r²SCAN relaxation in VASP, 128 runs (164 atoms): 961 to 6,635 s each on 16 vCPUs (AMD EPYC, Intel Xeon).", "HSE06 single point in VASP, 4 runs (164 atoms): 1,147 to 1,885 s each on 16 vCPUs (AMD EPYC, Intel Xeon)."]}